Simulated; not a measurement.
{"formula": "RbY(SeO3)2", "space_group": "Pnma", "property": "dielectric response", "method": {"name": "r²SCAN perturbation theory, at 0 K", "program": "dft", "known_error": "In our tests against measurements, in r²SCAN, electronic permittivities of main-group and closed-shell compounds were typically 4% too high (65 crystals), and static ones under 20 were 4% off (85, mostly measured at room temperature)."}, "notes": ["The indices and the reflectance, at normal incidence, hold well below the gap and above the vibrations, and the polarisability is by Clausius and Mossotti's relation. A single permittivity is a mean over directions, and the single index and the reflectance follow from the mean electronic permittivity. The principal indices are listed lowest first, and the birefringence is their spread.", "Tensors have x along a and y in the plane of a and b, and a Born tensor is that of the atom at its site's listed position, with a row for each direction of the field. An element's sites are numbered in the structure's order.", "The listed frequencies are harmonic, at Γ and transverse, with each degenerate set given once. Stability away from Γ wasn't calculated.", "The remaining notes are on the crystal's structure and ground state.", "The gap in r²SCAN is typically 20 to 30% too narrow, by our tests."], "structure": {"cell": {"a": 13.838, "b": 5.78, "c": 8.812}, "sites": [["Rb", "4c", 0.1265, 0.25, 0.009], ["Y", "4c", 0.399, 0.25, 0.1904], ["Se", "4c", 0.2028, 0.25, 0.4824], ["Se", "4c", 0.4379, 0.25, 0.7856], ["O", "4c", 0.3191, 0.25, 0.4172], ["O", "4c", 0.4749, 0.25, 0.9677], ["O", "8d", -0.0001, 0.5216, 0.2122], ["O", "8d", 0.205, 0.0211, 0.6029]], "relaxed_in": "r²SCAN", "starting_structure": "a measured one from the Crystallography Open Database"}, "values": {"static_permittivity": 7.95, "electronic_permittivity": 2.93, "ionic_permittivity": 5.02, "refractive_index": 1.71, "principal_refractive_indices": [1.666, 1.698, 1.772], "birefringence": 0.106, "reflectance_below_the_gap": 0.069, "electronic_polarisability_Å3_per_formula_unit": 16.5, "static_permittivity_tensor": [[6.44, 0, 0], [0, 9.61, 0], [0, 0, 7.81]], "electronic_permittivity_tensor": [[2.78, 0, 0], [0, 3.14, 0], [0, 0, 2.88]], "born_charges_e": [{"site": "Rb", "mean": 1.27, "tensor": [[1.24, 0, -0.02], [0, 1.27, 0], [0, 0, 1.29]]}, {"site": "Y", "mean": 4.22, "tensor": [[3.88, 0, -0.39], [0, 4.71, 0], [-0.3, 0, 4.05]]}, {"site": "Se1", "mean": 2.62, "tensor": [[2.58, 0, -0.89], [0, 3.17, 0], [-1.08, 0, 2.11]]}, {"site": "Se2", "mean": 2.47, "tensor": [[1.55, 0, -0.53], [0, 3.13, 0], [-0.04, 0, 2.74]]}, {"site": "O1", "mean": -1.89, "tensor": [[-2.52, 0, 0.87], [0, -1.09, 0], [1.5, 0, -2.05]]}, {"site": "O2", "mean": -1.61, "tensor": [[-1.1, 0, 0.61], [0, -0.93, 0], [-0.19, 0, -2.79]]}, {"site": "O3", "mean": -1.78, "tensor": [[-1.55, -0.62, 0], [-1.21, -2.53, -0.19], [-0.23, -0.32, -1.26]]}, {"site": "O4", "mean": -1.76, "tensor": [[-1.27, -0.57, 0.39], [-0.36, -2.6, 1.21], [0.17, 0.73, -1.42]]}], "infrared_active_frequencies_cm-1": [47, 49, 67, 77, 78, 91, 94, 97, 109, 110, 111, 119, 127, 150, 168, 174, 178, 195, 204, 218, 242, 243, 263, 270, 278, 351, 362, 369, 391, 395, 396, 445, 469, 480, 480, 701, 709, 717, 718, 779, 810, 844, 848, 858, 860], "permittivity_that_each_adds": [0.02, 0.46, 0.5, 0.24, 0.09, 0.07, 0.03, 0.18, 0.02, 0.02, 0.02, 0.04, 0.0, 0.02, 0.44, 0.0, 0.22, 0.07, 0.16, 0.22, 0.52, 0.0, 0.26, 0.0, 0.35, 0.08, 0.0, 0.0, 0.0, 0.04, 0.01, 0.17, 0.04, 0.0, 0.0, 0.29, 0.12, 0.12, 0.08, 0.04, 0.0, 0.01, 0.0, 0.0, 0.03], "other_optical_frequencies_cm-1": [42, 43, 45, 52, 61, 61, 62, 65, 79, 84, 85, 88, 88, 89, 98, 102, 108, 111, 112, 118, 125, 126, 128, 132, 139, 144, 147, 153, 166, 168, 170, 181, 186, 199, 202, 208, 218, 239, 251, 262, 262, 283, 288, 288, 351, 358, 363, 376, 377, 390, 392, 393, 400, 407, 451, 458, 475, 483, 700, 705, 706, 710, 718, 721, 722, 759, 760, 787, 833, 841, 861, 864], "highest_polar_longitudinal_frequency_cm-1": 884}, "ground_state": {"method": "r²SCAN", "program": "dft", "energy_above_hull_meV_per_atom": 0, "magnetic_order": "none"}, "notes_on_the_results": {"notes": ["Of the 5.02 that the ions add to the mean permittivity, 0.52 comes from the vibration at 242 cm⁻¹ (kinetic energy 44% O, 39% Y and 17% Se), 0.50 from that at 67 cm⁻¹ (62% O and 34% Se) and 0.46 from that at 49 cm⁻¹ (55% Se and 34% O). The polar vibrations' mean frequency, weighted by what each adds and taken over inverse squares, is 106 cm⁻¹.", "The lowest optical vibration's kinetic energy is 40% Se, 24% Y, 19% O and 16% Rb, and the highest one's 90% O and 10% Se.", "The structure's symmetry forbids piezoelectricity."]}, "run_times": {"this_property": ["r²SCAN DFPT Γ-point phonons, permittivity and Born charges with their ground state (40 atoms, 12 k-points, further k-points of its own for the field's response): 3.0 min on 16 vCPUs (Intel Xeon)."]}}